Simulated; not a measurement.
{"formula": "InAlSb2", "space_group": "I-42d", "property": "spin–orbit splittings at the band edges", "method": {"name": "r²SCAN with spin–orbit coupling", "program": "dft", "known_error": "In our tests on 11 semiconductors with no atom heavier than tellurium, r²SCAN's split-off energies were typically 5% under the measured ones (in Carrier and Wei, arXiv:cond-mat/0403409), while its gaps are usually too narrow, and its spin splittings have had only one test against measurement (Sakano et al., arXiv:1205.3005)."}, "notes": ["The bands, and so the gap, were made self-consistent with spin–orbit coupling, with no atom moved.", "The remaining notes are on the crystal's structure and ground state.", "Without spin–orbit coupling, a narrow gap in r²SCAN+rVV10 of a compound of Sb, Te, Hg or Tl can be too wide as well as too narrow.", "With spin–orbit coupling a gap in r²SCAN+rVV10 is usually too narrow, so it needn't be nearer the real one than the gap without."], "structure": {"cell": {"a": 6.335, "c": 12.638}, "sites": [["In", "4a", 0, 0, 0], ["Al", "4b", 0, 0, 0.5], ["Sb", "8d", 0.271, 0.25, 0.125]], "relaxed_in": "r²SCAN+rVV10", "starting_structure": "a calculated one from the Alexandria database"}, "values": {"r²SCAN_gap_without_the_coupling_eV": 1.1, "r²SCAN_gap_with_the_coupling_eV": 0.9, "valence_top_at": "Γ", "conduction_bottom_at": "Γ", "valence_split_off_energy_eV": 0.69, "valence_spin_splitting_meV": 0, "valence_spin_splitting_coefficient_α_eV_Å": "under 0.05", "conduction_spin_splitting_meV": 0, "conduction_spin_splitting_coefficient_α_eV_Å": "under 0.05"}, "ground_state": {"method": "r²SCAN+rVV10", "program": "dft", "energy_above_hull_meV_per_atom": 0, "magnetic_order": "none"}, "notes_on_the_results": {"notes": ["Without the coupling, the valence edge at Γ has three levels within 13 meV. With it, the second pair of levels there lies 8.1 meV lower than the first, and the third 692 meV lower. That fits one threefold level which the crystal field has split, with a split-off energy of 688 meV, though the levels' orbitals weren't examined.", "Without the coupling, the conduction edge isn't a threefold level that lies clear of the other bands, so it gets no split-off energy.", "Spins at the valence edge: the band's two branches lie within 1 meV of each other. Near Γ they have no splitting that is linear in k, or one with a coefficient under 0.05 eV Å.", "Spins at the conduction edge: the band's two branches lie within 1 meV of each other. Near Γ they have no splitting that is linear in k, or one with a coefficient under 0.05 eV Å."]}, "run_times": {"this_property": ["r²SCAN single point, 2 runs (8 atoms): 4 s (36 k-points) and 8 s (147 k-points) on 4 vCPUs (AMD EPYC).", "r²SCAN single point with band energies, 2 runs (8 atoms, 36 k-points): 7 s (bands at 7 k-points) and 13 s (bands at 39 k-points) on 4 vCPUs (AMD EPYC).", "r²SCAN+SOC single point with band energies (8 atoms, 36 k-points, with a search for the band edges): 59 s on 16 vCPUs (AMD EPYC).", "Together these used 18 vCPU-minutes."]}}